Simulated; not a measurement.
{"material": "amorphous SiO₂/largely crystalline HfO₂ with an oxide layer of 50% Lu and 50% Y", "family": "dipole layers between amorphous silica and largely crystalline hafnia", "design": {"dopant": "Lu", "codopant": "Y", "share": 50}, "added_cations_1e14_per_cm2": {"Lu": 3.63, "Y": 3.63}, "method": "Learned potentials made this structure. NEP89 quenched the two films, and PET-MAD relaxed them, and then, with every mass set to 25 u, melted the middle of the stack at 5000 K, held it at 3200 K for 4.5 ps, cooled it to 1400 K in 9 ps and then to 100 K, and relaxed it. r²SCAN at 500 eV (PAW, Γ point, dipole correction) then relaxed it for up to 12 steps, towards 0.12 eV/Å. Atoms tagged 0 stayed where the potentials put them, and those tagged 2 moved as one body. The undoped stacks' and crystalline oxides' values were calculated beforehand in the DFT code, with the same PAW files. A threshold shift is the vacuum step of a blank, which is the same stack with a layer of HfO₂, less this stack's.", "check_against_measurements": "This method missed its check: for six elements, differences between mean shifts were 0.32 V off, where 0.25 was allowed and predicting no change gives 0.44. That supports a large change's direction, and not its size. The other quantities are unchecked. No measured shift was compared for Lu. Measured with Y alone, in other stacks: −0.14 V for 0.1 nm of its oxide, and −0.22 V for 0.7 nm (Zheng et al., IEEE Transactions on Electron Devices, 2022).", "limits": "There is no silicon channel, gate metal or fixed charge, and the layer was put at the interface by hand. The potentials have no explicit long-range electrostatics. PET-MAD's energies favour large dipoles more than r²SCAN's do, so it probably exaggerates differences between layers. The slab's free faces can set its gap. The melt's height is fixed by an assumed volume for each oxide, which the added thickness mostly repeats.", "note": "This is one small glass. Its step scatters from glass to glass by 0.6 to 1.2 V, depending on the layer, so only the mean of many is a prediction. A state's shares are as the DFT code divides it among the atoms, and another division would give other shares.", "zero_of_the_shifts": "The blank only adds HfO₂ to HfO₂, which should shift nothing, yet its vacuum step lies 0.26 ± 0.05 V from that of the stack with no layer, for an unknown cause. So the zero of these shifts is unsure by about that much, and those from the blank were mostly more negative than the measured ones.", "threshold_shift_of_all_cells_V": {"mean": -0.373, "standard_error": 0.077, "cells": 128, "mean_from_the_stack_with_no_layer": -0.108}, "r2SCAN": {"vacuum_step_hafnia_less_silica_eV": -1.706, "slab_gap_eV": 3.272, "highest_filled_state_shares": {"Si": 0.02, "O": 0.94, "Hf": 0.01, "Lu": 0.02, "Y": 0.01}, "lowest_empty_state_shares": {"Si": 0.04, "O": 0.5, "Hf": 0.36, "Lu": 0.02, "Y": 0.08}, "threshold_shift_V": -0.386, "largest_force_left_eV_per_angstrom": 0.059, "dopants": {"Lu": {"effective_coordination_number": 5.6, "oxygen_bond_angstrom": 2.215, "share_of_its_oxygens_on_Si": 0.38, "share_of_its_oxygens_on_Hf": 0.71}, "Y": {"effective_coordination_number": 5.38, "oxygen_bond_angstrom": 2.246, "share_of_its_oxygens_on_Si": 0.33, "share_of_its_oxygens_on_Hf": 0.67}}, "Si_O_Si_bridges": 40, "oxygens_on_one_Si": 16, "O_O_bonds": 0}, "structure_from_the_learned_potentials": {"cell_angstrom": [10.5, 10.5, 29.0], "elements": "Si O Si Si Si O O O O Si O O Si O O O O O Si O O Si O O Si Si O Si O Si O O O O Si O O Si O Si O O O Si Si O Si Si Si O Si O O O Si O O O O O O O O Si O O O O O Si O O O Hf Hf Hf Hf Hf Hf O Hf O Hf O O O O O Hf Hf O O O O Hf O O O Hf O O O O O Hf O O O O Hf Hf Hf Hf O O O O O O O O Hf O Hf O O O Hf O O O O Hf O O O O Hf O Hf O O Hf O Lu O Lu O O O O O O O Y Y O O O Y Y Lu Lu O", "tags": "11110110001110111110001100100110001001000111100100111100011001000011011112122121111121212221122221111212121121221211221111211221112211222222122211111111111111111111", "positions_angstrom": [[9.687, 7.896, 11.917], [10.218, 6.547, 12.585], [5.623, 6.949, 13.823], [2.703, 7.925, 9.318], [8.864, 7.868, 6.347], [8.369, 8.308, 12.672], [2.188, 7.622, 10.831], [5.533, 2.681, 6.684], [7.373, 4.471, 6.044], [2.384, 2.802, 8.9], [0.37, 9.024, 12.178], [9.222, 3.867, 10.265], [5.516, 4.716, 11.744], [10.433, 10.126, 8.575], [2.699, 9.873, 12.295], [7.243, 8.851, 10.023], [9.53, 7.749, 10.305], [3.276, 1.628, 9.687], [8.153, 7.612, 9.443], [9.747, 3.645, 5.396], [7.304, 3.575, 8.488], [9.928, 2.061, 5.776], [5.747, 6.237, 12.376], [8.375, 0.836, 9.776], [4.35, 5.27, 8.804], [6.373, 3.944, 7.195], [3.394, 9.408, 9.385], [0.784, 9.171, 7.563], [3.167, 4.187, 8.685], [0.07, 5.075, 13.077], [0.816, 4.38, 11.803], [6.188, 0.344, 5.666], [8.029, 0.079, 7.511], [1.421, 7.861, 8.249], [0.084, 3.26, 10.91], [2.064, 2.247, 7.437], [4.922, 0.519, 8.018], [5.218, 2.194, 18.941], [10.311, 8.581, 6.426], [8.949, 4.845, 6.177], [3.718, 6.763, 8.884], [1.179, 4.959, 14.226], [8.601, 1.228, 16.525], [8.45, 4.602, 9.05], [4.225, 0.32, 9.435], [1.906, 10.106, 6.88], [2.13, 1.106, 6.303], [7.153, 10.421, 10.535], [5.07, 1.144, 6.518], [5.334, 5.141, 7.536], [2.952, 7.696, 14.918], [4.189, 6.639, 14.62], [5.528, 0.274, 10.423], [7.799, 6.011, 9.577], [7.746, 10.481, 5.905], [3.649, 1.097, 5.72], [9.071, 6.394, 5.672], [5.113, 4.975, 10.176], [6.813, 3.764, 11.756], [9.815, 1.931, 7.405], [0.899, 1.515, 5.305], [9.28, 0.436, 14.058], [9.45, 4.824, 7.734], [9.256, 0.728, 8.343], [8.181, 7.773, 7.832], [7.981, 8.925, 5.466], [4.32, 4.106, 12.61], [7.377, 0.322, 12.106], [8.751, 1.072, 5.188], [1.94, 8.47, 12.181], [5.847, 8.556, 13.685], [1.012, 2.872, 9.685], [0.292, 6.464, 18.219], [7.084, 9.245, 23.383], [3.492, 10.342, 19.698], [8.834, 6.661, 22.284], [5.332, 1.409, 22.281], [3.548, 5.181, 19.724], [5.332, 6.659, 22.285], [6.703, 6.256, 14.817], [7.202, 5.281, 19.68], [7.537, 3.717, 16.903], [6.884, 1.859, 16.042], [9.288, 5.929, 16.084], [1.831, 0.04, 23.752], [7.132, 3.0, 14.463], [0.087, 5.252, 21.805], [1.854, 1.124, 20.088], [0.083, 9.248, 23.384], [1.832, 6.659, 22.288], [0.079, 0.002, 21.8], [8.853, 9.152, 19.533], [8.826, 6.414, 20.124], [3.581, 10.497, 21.797], [0.083, 3.996, 23.386], [7.084, 2.522, 21.994], [1.83, 2.846, 23.809], [3.642, 6.466, 18.216], [7.935, 4.825, 15.219], [3.641, 9.023, 18.128], [5.362, 6.379, 20.176], [8.834, 8.097, 23.811], [0.064, 3.816, 17.95], [5.332, 0.038, 23.754], [7.155, 10.224, 19.618], [0.084, 7.778, 21.993], [6.898, 6.461, 18.103], [2.027, 7.213, 16.181], [8.831, 0.038, 23.758], [5.317, 7.82, 18.559], [8.834, 1.41, 22.283], [3.583, 9.246, 23.382], [0.069, 10.278, 19.596], [1.832, 8.099, 23.812], [5.344, 9.174, 20.051], [8.779, 1.129, 20.049], [7.085, 10.496, 21.798], [3.582, 7.772, 21.996], [8.721, 3.976, 19.765], [6.792, 9.096, 17.957], [8.711, 8.932, 15.71], [10.102, 10.418, 16.179], [0.082, 2.53, 21.991], [7.751, 9.613, 14.009], [2.446, 3.682, 16.367], [7.084, 7.772, 21.994], [8.83, 5.288, 23.755], [1.923, 7.777, 18.303], [6.55, 1.602, 18.183], [1.894, 6.451, 20.151], [5.333, 2.846, 23.808], [3.579, 5.245, 21.802], [0.08, 5.066, 19.649], [5.313, 1.21, 20.232], [7.08, 5.246, 21.8], [3.582, 2.523, 21.994], [5.331, 5.287, 23.758], [3.581, 3.994, 23.385], [8.834, 2.847, 23.811], [1.83, 1.411, 22.28], [2.005, 3.958, 19.55], [5.333, 8.097, 23.808], [7.083, 3.994, 23.383], [1.832, 5.289, 23.764], [0.978, 0.679, 13.201], [5.229, 3.788, 19.263], [8.091, 2.417, 12.622], [0.279, 9.056, 17.682], [1.147, 0.494, 15.269], [1.778, 9.129, 19.839], [3.465, 9.184, 15.118], [10.223, 2.052, 11.915], [9.224, 4.3, 13.6], [2.882, 1.679, 13.619], [4.325, 10.443, 13.708], [0.868, 5.264, 16.365], [2.114, 7.579, 13.504], [6.242, 0.424, 14.836], [0.136, 1.075, 18.01], [8.753, 7.69, 17.597], [3.014, 3.709, 14.17], [8.918, 2.503, 18.293], [1.856, 2.464, 17.996], [3.87, 1.548, 18.286]]}, "structure_after_r2SCAN": {"cell_angstrom": [10.5, 10.5, 29.0], "elements": "Si O Si Si Si O O O O Si O O Si O O O O O Si O O Si O O Si Si O Si O Si O O O O Si O O Si O Si O O O Si Si O Si Si Si O Si O O O Si O O O O O O O O Si O O O O O Si O O O Hf Hf Hf Hf Hf Hf O Hf O Hf O O O O O Hf Hf O O O O Hf O O O Hf O O O O O Hf O O O O Hf Hf Hf Hf O O O O O O O O Hf O Hf O O O Hf O O O O Hf O O O O Hf O Hf O O Hf O Lu O Lu O O O O O O O Y Y O O O Y Y Lu Lu O", "tags": "11110110001110111110001100100110001001000111100100111100011001000011011112122121111121212221122221111212121121221211221111211221112211222222122211111111111111111111", "positions_angstrom": [[9.76, 8.008, 11.856], [10.31, 6.678, 12.544], [5.74, 7.109, 13.713], [2.711, 7.928, 9.295], [8.864, 7.868, 6.347], [8.475, 8.462, 12.634], [2.232, 7.631, 10.82], [5.533, 2.681, 6.684], [7.373, 4.471, 6.044], [2.384, 2.802, 8.9], [0.458, 9.135, 12.061], [9.235, 3.922, 10.252], [5.624, 4.812, 11.714], [10.433, 10.126, 8.575], [2.81, 9.955, 12.17], [7.246, 8.886, 10.025], [9.548, 7.797, 10.261], [3.264, 1.629, 9.692], [8.15, 7.639, 9.44], [9.747, 3.645, 5.396], [7.304, 3.575, 8.488], [9.928, 2.061, 5.776], [5.876, 6.352, 12.286], [8.376, 0.858, 9.767], [4.35, 5.27, 8.804], [6.373, 3.944, 7.195], [3.387, 9.416, 9.348], [0.784, 9.171, 7.563], [3.167, 4.187, 8.685], [0.159, 5.198, 13.003], [0.864, 4.496, 11.71], [6.188, 0.344, 5.666], [8.029, 0.079, 7.511], [1.421, 7.861, 8.249], [0.113, 3.353, 10.866], [2.064, 2.247, 7.437], [4.922, 0.519, 8.018], [5.375, 2.456, 18.834], [10.311, 8.581, 6.426], [8.949, 4.845, 6.177], [3.718, 6.763, 8.884], [1.286, 5.088, 14.136], [8.725, 1.499, 16.373], [8.436, 4.629, 9.041], [4.215, 0.322, 9.429], [1.906, 10.106, 6.88], [2.13, 1.106, 6.303], [7.149, 10.46, 10.527], [5.07, 1.144, 6.518], [5.334, 5.141, 7.536], [3.102, 7.903, 14.83], [4.308, 6.824, 14.506], [5.51, 0.281, 10.433], [7.793, 6.038, 9.58], [7.746, 10.481, 5.905], [3.649, 1.097, 5.72], [9.071, 6.394, 5.672], [5.112, 4.994, 10.176], [6.915, 3.863, 11.674], [9.815, 1.931, 7.405], [0.899, 1.515, 5.305], [9.343, 0.612, 13.963], [9.45, 4.824, 7.734], [9.256, 0.728, 8.343], [8.181, 7.773, 7.832], [7.981, 8.925, 5.466], [4.498, 4.207, 12.673], [7.362, 0.426, 12.082], [8.751, 1.072, 5.188], [2.024, 8.565, 12.113], [5.956, 8.714, 13.545], [0.999, 2.896, 9.643], [0.461, 6.701, 18.114], [7.248, 9.522, 23.264], [3.648, 10.603, 19.582], [8.998, 6.938, 22.165], [5.495, 1.686, 22.163], [3.716, 5.461, 19.608], [5.496, 6.936, 22.166], [6.836, 6.472, 14.73], [7.354, 5.537, 19.563], [7.636, 3.947, 16.83], [6.967, 2.067, 15.954], [9.43, 6.118, 15.995], [1.995, 0.317, 23.634], [7.2, 3.215, 14.398], [0.251, 5.53, 21.686], [2.014, 1.408, 19.96], [0.247, 9.525, 23.265], [1.996, 6.936, 22.17], [0.243, 0.279, 21.681], [9.001, 9.418, 19.455], [8.982, 6.684, 19.987], [3.744, 10.774, 21.679], [0.247, 4.273, 23.267], [7.248, 2.799, 21.875], [1.994, 3.123, 23.69], [3.811, 6.725, 18.098], [8.048, 5.03, 15.148], [3.793, 9.291, 18.024], [5.522, 6.656, 20.062], [8.998, 8.374, 23.692], [0.219, 4.063, 17.852], [5.496, 0.315, 23.635], [7.31, 10.493, 19.512], [0.248, 8.055, 21.875], [7.042, 6.71, 17.991], [2.188, 7.443, 16.108], [8.994, 0.316, 23.639], [5.475, 8.094, 18.438], [8.998, 1.687, 22.164], [3.747, 9.522, 23.263], [0.209, 10.53, 19.47], [1.996, 8.376, 23.693], [5.498, 9.442, 19.939], [8.947, 1.4, 19.929], [7.248, 10.772, 21.679], [3.746, 8.049, 21.877], [8.87, 4.241, 19.646], [6.956, 9.363, 17.859], [8.824, 9.114, 15.65], [10.191, 10.608, 16.065], [0.246, 2.807, 21.872], [7.831, 9.766, 13.96], [2.582, 3.856, 16.274], [7.248, 8.049, 21.876], [8.994, 5.565, 23.636], [2.074, 8.038, 18.202], [6.714, 1.843, 18.101], [2.072, 6.74, 20.038], [5.497, 3.123, 23.689], [3.743, 5.522, 21.683], [0.227, 5.321, 19.537], [5.458, 1.482, 20.127], [7.244, 5.523, 21.681], [3.746, 2.8, 21.876], [5.494, 5.564, 23.639], [3.745, 4.271, 23.266], [8.998, 3.124, 23.692], [1.994, 1.688, 22.161], [2.164, 4.248, 19.445], [5.497, 8.374, 23.69], [7.247, 4.271, 23.264], [1.996, 5.566, 23.646], [1.052, 0.742, 13.06], [5.382, 4.046, 19.162], [8.166, 2.517, 12.591], [0.399, 9.281, 17.609], [1.258, 0.403, 15.09], [1.934, 9.411, 19.728], [3.669, 9.373, 14.996], [10.283, 2.155, 11.882], [9.32, 4.432, 13.543], [2.928, 1.776, 13.491], [4.465, 10.614, 13.53], [1.024, 5.496, 16.262], [2.175, 7.754, 13.483], [6.348, 0.605, 14.767], [0.28, 1.308, 17.858], [8.919, 7.891, 17.525], [3.077, 3.78, 14.092], [9.058, 2.755, 18.158], [1.986, 2.705, 17.95], [4.039, 1.819, 18.159]]}, "run_times": ["melt and quench of 2 cells with the learned potential PET-MAD, 64 runs (164 atoms): 2,047 to 5,212 s each on 4 vCPUs (AMD EPYC, Intel Xeon).", "r²SCAN relaxation, 128 runs (164 atoms): 135 to 1,045 s each on 16 vCPUs (AMD EPYC, Intel Xeon).", "HSE06 single point, 4 runs (164 atoms): 810 to 1,024 s each on 16 vCPUs (Intel Xeon)."]}